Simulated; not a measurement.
{"film": "amorphous Sn–Zn oxide (Sn:Zn = 1:2)", "defect": "a proton", "series": "Protons in whole cells of amorphous oxides, from film to film", "method": "Plane-wave PAW DFT in our DFT code, at the one k-point (¼, ¼, ¼) and at the film's own fixed lattice. r²SCAN found the structures, with the middle of a smooth cutoff at 330 eV in the searches and then at 540 eV. HSE06, DD-PBE0 and HISS are single points at those structures, at 510 eV. DD-PBE0 has 1/ε∞ = 0.269 of exact exchange, by the film's calculated ε∞, and HISS is a double range-separated hybrid. An even number of electrons was relaxed without spin, and then tested for a lower magnetic state in r²SCAN, but not in the hybrids. \"HSE06, relaxed\" has each structure converged again in HSE06. The search alone was at the k-point (½, ½, ½). A site is named by the metals about its O in the perfect film. The proton was relaxed from three starts on every O, and from more on the lower ones, with no anneal of the film. The hydride was relaxed in holes throughout the cell, and again about the lowest. A minimum or a hop wasn't kept if its atoms that move over 0.5 Å are 20 or more, and form a chain across the cell, and so join their own images. A glass can relax for good when it's disturbed. So at low or limiting minima the defect was undone and the film relaxed, and any gain of over 0.05 eV was added back there, and at each minimum that is nearer to that film than to the first. That test can miss a gain, so a low site may still owe some of its depth to one. It can also find a gain that a form hadn't taken, which puts that form too high. At −1, H was also searched throughout the cell as a hydroxyl beside two electrons that metals trap, mostly by drawing two metals together as the O between them made way, or by making room for a lone pair on any Sn, Sb or Ge. That search was at (¼, ¼, ¼), and passed over any form whose undoing left the glass itself lower. Each such form has its own correction for images. It had no hops, so how fast it arises is unknown. The table's energies are r²SCAN single points at 540 eV on the search's structures. An O's lowest minimum may also be one that the search for hops came upon, and the low sites were searched hardest. The cell's lowest were relaxed again at 540 eV. A formation energy has the Fermi level at the same method's conduction edge, with the atoms at rest, counts O from ½O₂ and H from ½H₂, and has Kumagai and Oba's correction for a charge's images, as the mean over the cell's converged structures at that charge. The level is the Fermi level at which the lowest forms that were found at the two charges tie, wherever they lie in the cell. It's counted from that edge, so one in the gap is negative. Lengths, charges and harmonic wavenumbers are r²SCAN's. A metal counts as bonded to O and to H within 2.6 and 2.35 Å for Sn and 2.5 and 2.25 Å for Zn. A bond to O is broken or made if it passes that by 0.15 Å on both sides.", "film's_making": "The film is modelled by 6 cubic and periodic cells of 154 atoms, with no surface and no hydrogen of their own. They're fully oxidised (Sn at +4, Zn at +2), so no cation dopes them, and they have no carriers. A learned potential cooled each from a melt, at 30 K/ps from 1,900 to 700 K, at no pressure. Its cations began mixed at random, and cells so small can't show whether they would separate. 1 more of this film's cells was dropped for beginning to crystallise. r²SCAN relaxed the cells to zero pressure, though a cube keeps a shear stress, mostly of 1 to 2 GPa, and aged them: it put a vacancy (neutral, and +2) or a proton at each O, or a hydride beside each metal atom, relaxed, undid that and relaxed again, and kept forms that were over 0.04 eV lower with no O–O or metal–metal bond. A wider search can still find lower ones. A sputtered or ALD film isn't made so, and its structure may differ.", "known_errors": "The following tests are of the same methods in amorphous In–Ga–Zn oxides, and not in this film. In six cells of different compositions, r²SCAN's search for the proton went on with more starts at every O and about 70% more hops, which lowered the lowest site in one, by 0.06 eV. An anneal by a learned potential, of 32 ps at up to 900 K, then led to a deeper site in two, by 0.12 and 0.18 eV (9 and 15% of the long-range barrier), or in all six, by up to 0.5, if changes that span the cell count. None of those cells was of lowered density. Some of a site's depth in a hybrid may be a gain of the film's that r²SCAN lacks. The remaining tests were of defects at single sites in such films. Forms in five compositions were relaxed again in cells eight times as large, in r²SCAN at the lower cutoff and with no new search. Some bare vacancies then gave their electrons to the band, and fell by 0.4 to 1.5 eV (30% of r²SCAN's gap or more), so the small cell can hold forms that a film wouldn't. They were all three neutral ones whose filled level lay within 0.3 eV of the conduction edge, three of 13 from there to 0.7, and seven of nine at +1 within 0.6, but none of 13 deeper forms. With electrons kept at the defect, 39 levels moved by 0.05 eV (root mean square; 4% of that gap), and 81 formation energies by 0.06, but 20 others, in which more than five atoms move over 0.5 Å, by 0.18 (15%). At the same structures, 16 r²SCAN levels differed in VASP by 0.04 eV, and 40 formation energies by 0.07 (root mean squares; 3 and 5% of the gap). From each method's conduction edge, 29 levels lay on average 0.57 eV higher in r²SCAN than in the RPA with G₀W₀'s edge, and 0.40 higher in HSE06 (19 and 14% of G₀W₀'s gap). DD-PBE0's and HISS's differed from the RPA's by 2 and 5% of it (root mean squares), though their gaps are 17% wider. Those tests were made before the hydroxyl was searched at −1. With about twice the starts its energy stayed within 0.05 eV at 17 of 24 sites, fell at six, by up to 0.3 eV (about 25% of r²SCAN's gap), and rose at one, by 0.4. A site then also starts from the whole cell's other minima, which lowered about one in eight, by a median of 0.3 eV and up to 1.2. Others may be missed by as much. In cells eight times as large, 20 forms with two electrons trapped beside one H were relaxed again too. Five of the nine whose filled level lay over r²SCAN's conduction edge or within 0.3 eV of it gave them to the band, but none of 11 deeper ones. With their electrons kept, their levels moved by 0.05 eV (root mean square; 3% of r²SCAN's gap). With the hydroxyl, 13 r²SCAN levels differed in VASP by 0.02 eV (2% of the gap), and 11 lay on average 0.57 eV over the RPA's, HSE06's 0.36 over, DD-PBE0's 0.04 under and HISS's 0.06 over (19, 12, 1 and 2% of G₀W₀'s gap). The correction for images puts its whole charge at the H, which by a model of two point charges lowers its level by about 0.02 eV.", "lab_check": "Nothing that this method gives for defects in this film has been checked against measurements. Against six measured amorphous oxides with Sn or Mg, HSE06's gaps were on average 31% too narrow, and HISS's and DD-PBE0's 12 and 15% off (root mean squares). What follows is of the same method in oxides of In, Ga and Zn alone. We found no measured thermodynamic level or formation energy of this defect in an amorphous film, so those and their trends with composition are unchecked. r²SCAN and HSE06 make H a shallow donor in crystalline ZnO, In₂O₃ and β-Ga₂O₃, as H or muonium is observed to be, while DD-PBE0 and HISS put its (+1/−1) level 0.3 eV under β-Ga₂O₃'s conduction edge. In dense amorphous InGaZnO₄ each method makes the lowest H⁺ stabler than the lowest H⁻ up to the conduction edge, in all eight cells, and in HSE06 no neutral atom was stable at any of 58 sites, as measured carriers and muons imply. A hydroxyl beside two trapped electrons, which was searched after that check, is stabler than the cell's lowest H⁺ at the edge in one of them in DD-PBE0 and HISS, and in none in r²SCAN or HSE06. With no bar set, H⁻'s filled level there (at the 50 or so sites where it stood out from the valence band) was on average 27% shallower in HSE06 than a measured state that grows with H but may be OH's, and 3 to 6% deeper in HISS and DD-PBE0. Five of hydrogen's harmonic wavenumbers in crystalline ZnO and In₂O₃ were 5.3% from measured ones in r²SCAN (root mean square, with the stretches' anharmonicity taken out), which just misses our bar of 5%. HSE06's gap of amorphous InGaZnO₄ is 21% under measured ones, and DD-PBE0's and HISS's are 8 to 9% over.", "cell": {"name": "cell 4", "atoms": "Sn22 Zn44 O88", "side_Å": 12.32, "film's_density_g/cm³": 5.98, "defects_per_cm³": "5e+20"}, "table_in_r²SCAN": {"columns": "the O and its metals; and at its lowest minimum, H's distances to that O and to the next in Å, the furthest move of an atom of the film in Å, and the energy. Energies are in eV, over the table's lowest.", "rows": ["66 Sn3Zn 1.051 1.46 0.4 1.51", "67 Sn2Zn 0.978 2.23 0.4 0.87", "68 Zn4 1.005 1.67 0.7 0.50", "69 SnZn3 1.000 1.64 0.6 0.71", "70 Zn4 0.977 1.82 1.1 0.68", "71 Sn2Zn2 1.002 1.58 0.4 1.01", "72 Sn2Zn2 0.986 1.99 0.5 1.49", "73 SnZn3 0.991 1.88 1.0 0.42", "74 Sn2Zn 1.063 1.41 1.2 0.64", "75 Sn2Zn 0.974 1.97 0.5 0.78", "76 Sn2Zn2 0.967 2.20 0.6 1.36", "77 Sn2Zn 0.979 1.97 1.9 0.47", "78 Sn2Zn2 0.978 1.83 0.4 1.00", "79 SnZn3 0.974 2.45 0.4 0.67", "80 SnZn3 0.978 2.00 0.4 0.98", "81 Sn3 0.982 1.78 0.2 0.81", "82 SnZn3 0.988 1.79 0.6 0.60", "83 SnZn3 0.972 2.25 1.8 1.30", "84 SnZn3 1.006 1.58 1.2 0.75", "85 Zn4 0.997 1.66 0.7 0.78", "86 Zn5 0.986 1.92 1.2 0.37", "87 Zn4 0.979 2.05 0.8 0.99", "88 Sn2Zn 1.033 1.47 0.4 0.73", "89 SnZn3 1.054 1.48 0.8 1.14", "90 SnZn3 0.968 2.26 1.8 0.54", "91 SnZn3 1.018 1.52 0.7 1.10", "92 Sn2Zn2 0.970 1.90 0.7 1.11", "93 Sn3 1.023 1.60 0.2 1.03", "94 SnZn3 0.982 1.98 1.1 0.59", "95 SnZn3 0.993 1.72 0.7 0.99", "96 Zn4 0.985 1.93 0.9 0.29", "97 SnZn3 0.987 1.82 0.7 0.16", "98 Sn2Zn 1.004 1.68 0.4 0.75", "99 Sn2Zn 0.977 1.84 0.2 0.93", "100 SnZn2 0.974 2.63 0.5 0.63", "101 Sn2Zn 0.981 1.97 0.4 0.89", "102 Sn2Zn 0.974 2.18 0.6 0.87", "103 Sn2Zn2 0.976 2.25 0.5 1.21", "104 Sn2Zn 1.040 1.46 0.7 0.52", "105 Sn2Zn2 0.984 1.92 0.9 1.14", "106 SnZn2 0.978 2.07 1.2 0.31", "107 SnZn2 0.970 2.02 0.5 0.45", "108 SnZn3 1.014 1.66 1.8 0.12", "109 Zn4 1.006 1.59 1.2 0.55", "110 SnZn2 0.969 2.68 0.3 1.13", "111 Sn2Zn 0.972 2.44 0.3 1.31", "112 SnZn2 0.980 2.07 0.5 1.28", "113 Sn2Zn 1.000 1.63 0.4 0.77", "114 Sn2Zn 0.975 2.48 0.2 0.49", "115 SnZn3 0.976 2.29 0.8 1.09", "116 SnZn3 0.994 1.77 1.4 0.71", "117 SnZn3 0.974 2.23 0.4 1.42", "118 SnZn3 1.006 1.66 1.9 0.00", "119 SnZn2 1.003 1.64 0.2 0.14", "120 Sn2Zn 1.003 1.73 1.4 0.58", "121 SnZn2 0.973 2.14 0.2 0.32", "122 Sn3Zn 1.004 1.71 0.8 1.39", "123 Sn2Zn2 1.023 1.51 0.6 1.39", "124 Sn2Zn2 0.973 2.38 0.9 0.69", "125 SnZn3 1.019 1.60 0.8 0.58", "126 Sn3 0.973 2.14 0.2 1.48", "127 SnZn3 0.977 2.15 0.9 0.87", "128 Sn3 0.984 1.79 0.3 1.55", "129 SnZn3 1.037 1.52 1.0 0.46", "130 SnZn2 0.994 1.86 0.8 0.17", "131 Sn2Zn 0.969 2.02 1.1 0.46", "132 Sn2Zn 1.004 1.67 0.4 0.25", "133 Sn2Zn 0.996 1.69 0.7 0.39", "134 Sn2Zn2 0.989 1.82 0.6 1.08", "135 Sn2Zn 0.984 1.75 0.8 0.40", "136 SnZn3 1.010 1.64 0.9 0.57", "137 SnZn3 1.032 1.44 1.7 0.22", "138 SnZn3 0.979 2.08 1.7 0.48", "139 Sn2Zn 0.990 1.80 0.2 0.66", "140 SnZn3 1.006 1.72 0.9 0.23", "141 SnZn3 0.970 2.50 0.7 0.96", "142 SnZn3 1.063 1.37 0.5 0.75", "143 Sn2Zn 0.981 2.06 1.5 0.49", "144 Sn2Zn 1.036 1.57 0.4 0.97", "145 SnZn4 1.026 1.46 1.8 0.61", "146 SnZn3 0.978 1.96 1.1 1.26", "147 SnZn3 0.973 2.30 1.0 0.89", "148 Sn2Zn 0.974 2.11 1.7 0.69", "149 Sn2Zn2 1.044 1.45 0.9 1.09", "150 SnZn3 0.969 2.28 0.6 1.23", "151 SnZn2 0.973 2.01 0.3 0.31", "152 Sn2Zn2 1.006 1.66 1.0 1.21", "153 SnZn2 1.069 1.37 1.5 0.47"], "mean_eV": 0.77, "standard_deviation_eV": 0.38, "mean_by_metals_eV": {"SnZn2": "0.52 at 10 sites", "Zn4": "0.63 at 6 sites", "Sn2Zn": "0.68 at 22 sites", "SnZn3": "0.72 at 30 sites", "Sn2Zn2": "1.15 at 12 sites", "Sn3": "1.22 at 4 sites"}}, "cell's_gap_eV": {"r²SCAN": 1.11, "HSE06": 2.22, "DD-PBE0": 3.1, "HISS": 3.15, "HSE06, relaxed": 2.28}, "lowest_at_charge_+1": [{"site": "O 118 (SnZn3)", "its_metals_in_the_perfect_film_(and_how_many_O_each_has)": "Zn at 1.92 Å (4 O), Zn at 2.00 Å (4 O), Zn at 2.08 Å (4 O), Sn at 2.09 Å (6 O)", "hydrogen_is": "a hydroxyl", "hydrogen": [{"nearest_O_Å": 1.005, "next_O_Å": 1.66, "between_those_O_Å": 2.66, "nearest_O's_metals": "Sn at 2.12 Å (6 O), Zn at 2.12 Å (4 O), Zn at 2.30 Å (5 O)", "Bader_charge_e": 0.61}], "H's_wavenumbers_cm⁻¹": [2928, 1178, 1140], "film's_change": {"furthest_move": "Zn by 1.85 Å", "move_over_0.5_Å": "7 Zn and 4 O", "bonds_broken": "9 Zn–O", "bonds_made": "10 Zn–O"}, "atoms_within_3.5_Å_xyz": "H 0.00 0.00 0.00; O -0.21 -0.97 -0.13; O 0.36 1.62 0.05; Zn 1.08 -1.76 1.36; Sn 1.19 -1.50 -1.64; Zn -1.34 2.06 -0.63; Zn -2.47 -0.62 -0.36; O 2.35 -1.09 -0.02; O -1.77 0.57 -1.98; O -2.33 -0.15 1.56; Zn -0.80 0.24 2.70; Zn 1.72 1.99 -1.32; O 1.60 0.41 -2.51; Sn 1.74 2.17 1.68; Zn -0.38 0.35 -3.37; O 0.73 -1.17 3.18", "formation_energy_eV": {"r²SCAN": -1.28, "HSE06": -1.11, "DD-PBE0": -0.73, "HISS": -0.7, "HSE06, relaxed": -1.06}}, {"site": "O 108 (SnZn3)", "its_metals_in_the_perfect_film_(and_how_many_O_each_has)": "Zn at 2.02 Å (4 O), Zn at 2.03 Å (4 O), Zn at 2.03 Å (4 O), Sn at 2.17 Å (6 O)", "hydrogen_is": "a hydroxyl", "hydrogen": [{"nearest_O_Å": 1.014, "next_O_Å": 1.66, "between_those_O_Å": 2.67, "nearest_O's_metals": "Zn at 1.98 Å (4 O), Zn at 2.02 Å (4 O), Sn at 2.40 Å (6 O)", "Bader_charge_e": 0.62}], "H's_wavenumbers_cm⁻¹": [2768, 1212, 1145], "film's_change": {"furthest_move": "Zn by 1.78 Å", "move_over_0.5_Å": "6 Zn and 3 O", "bonds_broken": "8 Zn–O", "bonds_made": "8 Zn–O"}, "atoms_within_3.5_Å_xyz": "H 0.00 0.00 0.00; O 0.18 1.00 0.04; O -0.34 -1.62 -0.09; Zn -1.44 1.77 -0.80; Zn 1.67 1.34 -1.29; O -1.82 0.08 -1.95; Zn -2.38 -1.23 -0.32; Sn 1.01 -2.13 -1.55; O 2.24 -1.72 0.04; Zn 0.85 -2.38 1.36; O 1.49 -0.22 -2.46; Zn -0.91 -0.42 2.73; Sn 1.71 1.54 1.80; O -2.45 -0.77 1.62; O 2.93 1.18 0.17; O 0.15 1.16 3.01; Zn -0.47 -0.25 -3.33", "formation_energy_eV": {"r²SCAN": -1.16, "HSE06": -0.98, "DD-PBE0": -0.6, "HISS": -0.52, "HSE06, relaxed": -0.95}}], "lowest_H⁻_at_charge_−1,_from_142_starts": [{"hydrogen_is": "H on metal", "hydrogen": [{"nearest_O_Å": 2.46, "its_metals": "Sn at 1.80 Å (5 O), Zn at 2.20 Å (4 O)", "Bader_charge_e": -0.43}], "H's_wavenumbers_cm⁻¹": [1566, 764, 610], "film's_change": {"furthest_move": "O by 1.31 Å", "move_over_0.5_Å": "1 O", "bonds_broken": "2 Zn–O", "bonds_made": "1 Sn–O and 1 Zn–O"}, "atoms_within_3.5_Å_xyz": "H 0.00 0.00 0.00; Sn -1.18 -0.30 1.33; Zn 1.13 -0.95 -1.63; O 1.56 1.00 -1.62; Zn 1.78 -1.33 1.09; Zn -0.03 2.29 -1.06; O 2.09 0.61 1.37; O 0.06 -2.25 1.31; O -2.39 -1.06 -0.12; O -1.56 1.42 -1.80; O -2.13 1.55 1.34; O -0.20 0.32 2.97; Zn -2.28 -0.31 -1.94; Zn -1.41 -2.82 -0.18; O -0.32 -2.60 -1.82; O 2.53 -1.91 -0.60; Sn 2.83 1.76 -0.11; O 1.30 3.17 0.03", "formation_energy_eV": {"r²SCAN": 0.96, "HSE06": 0.86, "DD-PBE0": 0.47, "HISS": 0.48, "HSE06, relaxed": 0.81}}, {"hydrogen_is": "H on metal", "hydrogen": [{"nearest_O_Å": 2.564, "its_metals": "Zn at 1.76 Å (3 O), Zn at 1.77 Å (4 O), Zn at 2.08 Å (4 O)", "Bader_charge_e": -0.47}], "H's_wavenumbers_cm⁻¹": [1331, 884, 734], "film's_change": {"furthest_move": "Zn by 1.46 Å", "move_over_0.5_Å": "1 Zn", "bonds_broken": "3 Zn–O", "bonds_made": "1 Zn–O"}, "atoms_within_3.5_Å_xyz": "H 0.00 0.00 0.00; Zn -0.62 0.46 -1.58; Zn -1.07 0.01 1.41; Zn 1.56 -0.83 1.09; O -0.66 2.03 1.42; O 1.17 0.37 -2.28; Zn -0.54 -2.38 -0.93; O -1.59 -2.00 0.60; O 2.59 0.91 0.37; O 0.19 -1.08 2.58; Zn 1.36 2.39 0.71; O 1.56 -2.42 -0.05; O -2.18 -0.75 -1.95; O -1.83 1.99 -1.64", "formation_energy_eV": {"r²SCAN": 0.98, "HSE06": 0.82, "DD-PBE0": 0.43, "HISS": 0.39, "HSE06, relaxed": 0.76}}], "level_(+1/−1)_with_H⁻_alone_at_−1,_from_the_conduction_edge_eV": {"r²SCAN": 1.12, "HSE06": 0.96, "DD-PBE0": 0.58, "HISS": 0.54, "HSE06, relaxed": 0.91}, "methods_agree_on_its_sign": true, "lowest_hydroxyls_beside_two_trapped_electrons_at_charge_−1,_from_418_starts": [{"hydrogen_is": "a hydroxyl", "hydrogen": [{"nearest_O_Å": 1.032, "next_O_Å": 1.52, "between_those_O_Å": 2.53, "nearest_O's_metals": "Zn at 1.92 Å (4 O), Zn at 1.97 Å (5 O)", "Bader_charge_e": 0.62}], "trapped_electrons": {"of_the_highest_filled_level": "Sn with 3 O has 22% (and gains 1.01 e), Zn with 3 O has 8% (and gains 0.18 e)", "closest_of_those_metals": "Sn–Zn at 2.67 Å, against 4.81 in the perfect film"}, "H's_wavenumbers_cm⁻¹": [2456, 1237, 1125], "film's_change": {"furthest_move": "Sn by 1.96 Å", "move_over_0.5_Å": "1 Sn, 7 Zn and 4 O", "bonds_broken": "3 Sn–O and 7 Zn–O", "bonds_made": "8 Zn–O"}, "atoms_within_3.5_Å_xyz": "H 0.00 0.00 0.00; O -0.54 -0.87 0.09; O 0.77 1.29 0.20; Zn -1.16 -0.33 1.82; Zn 0.65 -0.49 -2.44; Zn 1.84 -1.79 0.29; Zn -2.15 -1.07 -1.04; O 2.27 -0.55 -1.28; Zn -0.28 2.60 -0.65; Zn 0.78 1.96 2.02; Zn 2.68 1.16 -0.06; O 1.50 -1.42 2.16; O -1.27 1.46 2.58; O -2.94 0.79 -1.08; O -1.38 -0.47 -2.94; O -0.75 2.26 -2.55", "formation_energy_eV": {"r²SCAN": 0.49, "HSE06": 0.2, "DD-PBE0": -0.17, "HISS": -0.08, "HSE06, relaxed": 0.14}, "notes": ["The film doesn't go back once this form is undone, but in r²SCAN stays 1.70 eV over where it began, which could hide a gain of its own."]}, {"hydrogen_is": "a hydroxyl", "hydrogen": [{"nearest_O_Å": 0.984, "next_O_Å": 1.75, "between_those_O_Å": 2.69, "nearest_O's_metals": "Zn at 2.01 Å (5 O), Sn at 2.01 Å (5 O)", "Bader_charge_e": 0.63}], "trapped_electrons": {"of_the_highest_filled_level": "Sn with 4 O has 32% (and gains 0.97 e)"}, "H's_wavenumbers_cm⁻¹": [3349, 1185, 627], "film's_change": {"furthest_move": "O by 1.49 Å", "move_over_0.5_Å": "4 O and 1 Zn", "bonds_broken": "1 Sn–O and 4 Zn–O", "bonds_made": "1 Sn–O and 2 Zn–O"}, "atoms_within_3.5_Å_xyz": "H 0.00 0.00 0.00; O -0.24 -0.66 -0.69; O -0.23 1.02 1.41; Zn 0.46 0.06 -2.43; Sn -0.66 -2.42 0.17; O 1.89 1.03 -1.38; Zn -0.56 -0.43 2.56; O 0.35 -1.92 1.85; Zn 1.60 1.24 2.12; O 2.56 -1.53 0.07; O -0.18 3.04 -0.52; Sn -1.33 2.67 1.12; Sn -3.26 0.09 -0.56", "formation_energy_eV": {"r²SCAN": 0.61, "HSE06": 0.48, "DD-PBE0": 0.12, "HISS": 0.22, "HSE06, relaxed": 0.36}, "notes": ["Here, in r²SCAN, the highest filled level lies over the conduction edge or within 0.3 eV of it, so in a larger cell the band may take its electrons."]}, {"hydrogen_is": "a hydroxyl", "hydrogen": [{"nearest_O_Å": 0.982, "next_O_Å": 1.8, "between_those_O_Å": 2.73, "nearest_O's_metals": "Zn at 1.89 Å (4 O), Zn at 2.08 Å (4 O), Zn at 2.16 Å (6 O)", "Bader_charge_e": 0.6}], "trapped_electrons": {"of_the_highest_filled_level": "Sn with 5 O has 19% (and gains 0.85 e), Zn with 3 O has 12% (and gains 0.23 e)", "closest_of_those_metals": "Sn–Zn at 2.60 Å, against 2.99 in the perfect film"}, "H's_wavenumbers_cm⁻¹": [3392, 1055, 931], "film's_change": {"furthest_move": "O by 1.84 Å", "move_over_0.5_Å": "2 O", "bonds_broken": "1 Sn–O and 2 Zn–O", "bonds_made": "2 Zn–O"}, "atoms_within_3.5_Å_xyz": "H 0.00 0.00 0.00; O -0.58 0.12 -0.79; O 1.54 -0.01 0.93; Zn 0.87 0.34 -1.98; O -1.23 0.99 1.61; Zn -1.07 -1.90 -0.85; O -0.28 -2.21 0.93; Zn -0.99 2.19 -0.32; O 1.43 -1.66 -1.48; Sn 0.53 0.55 2.59; Sn 1.77 -2.19 0.56; Zn 2.96 1.14 -0.05; O -2.85 -1.40 -0.22; Sn -3.09 0.18 0.97; O 0.08 2.71 -1.92; O 0.29 3.19 0.94; O -2.95 1.53 -0.61; O 2.72 0.72 -1.94", "formation_energy_eV": {"r²SCAN": 0.67, "HSE06": 0.35, "DD-PBE0": -0.05, "HISS": -0.17, "HSE06, relaxed": 0.31}}], "that_level_with_the_lower_of_H⁻_and_a_hydroxyl_beside_two_trapped_electrons_eV": {"r²SCAN": 0.89, "HSE06": 0.66, "DD-PBE0": 0.28, "HISS": 0.26, "HSE06, relaxed": 0.6}, "methods_agree_on_that_one's_sign": true, "notes": ["The defect was undone at 54 minima of charge +1, and the film gained under 0.05 eV at each."], "run_times": ["rough r²SCAN relaxations of a search, in our DFT code, 180 runs (154 to 155 atoms): 117 to 1,967 s each on 4 vCPUs (AMD EPYC, Intel Xeon).", "r²SCAN single points at the search's sites, with the search for lower states, in our DFT code, 4 runs (155 atoms): 79 to 89 s each on one H100.", "r²SCAN relaxation and single point, in our DFT code, 14 runs (154 to 155 atoms): 128 to 622 s each on 8 vCPUs (AMD EPYC, Intel Xeon).", "single points in HSE06, DD-PBE0, HISS, with the search for lower states, in our DFT code, 23 runs (154 to 155 atoms): 36 to 83 s each on one H100.", "HSE06 relaxation and single point, in our DFT code, 13 runs (154 to 155 atoms): 20 to 36 s each on one H100.", "single points in r²SCAN, HSE06, DD-PBE0, HISS, with the search for lower states, in our DFT code (154 atoms): 104 s on one H100.", "single points in HSE06, with the search for lower states, in our DFT code (154 atoms): 38 s on one H100.", "the whole cell's rough r²SCAN force constants, by finite differences, in our DFT code, 17 runs (155 atoms): 104 to 172 s each on one H100.", "r²SCAN saddle search and single point, in our DFT code, 10 runs (155 atoms): 162 to 877 s each on 8 vCPUs (AMD EPYC, Intel Xeon).", "HSE06 saddle search and single point, in our DFT code, 10 runs (155 atoms): 25 to 39 s each on one H100.", "the molecule H₂ in each method, in our DFT code (2 atoms): 237 s on 8 vCPUs (Intel Xeon).", "r²SCAN force constants by finite differences, in our DFT code, 12 runs (155 atoms): 283 to 881 s each on 8 vCPUs (AMD EPYC, Intel Xeon)."]}